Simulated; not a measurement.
{"material": "amorphous SiO₂/largely crystalline HfO₂ with an oxide layer of 75% P and 25% Y", "family": "dipole layers between amorphous silica and largely crystalline hafnia", "design": {"dopant": "P", "codopant": "Y", "share": 25}, "added_cations_1e14_per_cm2": {"P": 5.44, "Y": 1.81}, "method": "Learned potentials made this structure. NEP89 quenched the two films, and PET-MAD relaxed them, and then, with every mass set to 25 u, melted the middle of the stack at 5000 K, held it at 3200 K for 4.5 ps, cooled it to 1400 K in 9 ps and then to 100 K, and relaxed it. r²SCAN at 500 eV (PAW, Γ point, dipole correction) then relaxed it for up to 12 steps, towards 0.12 eV/Å. Atoms tagged 0 stayed where the potentials put them, and those tagged 2 moved as one body. The undoped stacks' and crystalline oxides' values were calculated beforehand in the DFT code, with the same PAW files. A threshold shift is the vacuum step of a blank, which is the same stack with a layer of HfO₂, less this stack's. Each film's order is measured by the strongest Bragg peak of its outermost 12 cations, which is 1 in a perfect crystal. With only that many atoms, even a glass has a sizeable peak by chance. They are mostly atoms that are held during the melt, so either film can be less ordered nearer the layer. A cell counts only if a chain of bonds to oxygen joins the silica to the hafnia. By our own rule, a bond is within 1.25 times the sum of two covalent radii, or 3.1 Å for Ag, Cd, Hg, Tl, Pb, Bi and Po. This test wasn't applied to the blank's cells, or to those of the check against measurements. In trials with P alone, no chain of bonds joined the silica to the hafnia in 3 of 16 cells. The shift of such a cell is that of two separate faces with the oxide between them, and not of a bonded gate stack.", "check_against_measurements": "This method missed its check: for six elements, differences between mean shifts were 0.32 V off, where 0.25 was allowed and predicting no change gives 0.44. That supports a large change's direction, and not its size. The other quantities are unchecked. No measured shift was compared for P. Measured with Y alone, in other stacks: −0.14 V for 0.1 nm of its oxide, and −0.22 V for 0.7 nm (Zheng et al., IEEE Transactions on Electron Devices, 2022).", "limits": "There is no silicon channel, gate metal or fixed charge, and the layer was put at the interface by hand. The potentials have no explicit long-range electrostatics. PET-MAD's energies favour large dipoles more than r²SCAN's do, so it probably exaggerates differences between layers. The slab's free faces can set its gap. The melt's height is fixed by an assumed volume for each oxide, which the added thickness mostly repeats.", "zero_of_the_shifts": "The blank only adds HfO₂ to HfO₂, which should shift nothing, yet its vacuum step lies 0.26 ± 0.05 V from that of the stack with no layer, for an unknown cause. So the zero of these shifts is unsure by about that much, and those from the blank were mostly more negative than the measured ones.", "threshold_shift_of_all_cells_V": {"mean": -0.42, "standard_error": 0.111, "cells": 114, "mean_from_the_stack_with_no_layer": -0.139}, "r2SCAN": {"vacuum_step_hafnia_less_silica_eV": -1.882, "slab_gap_eV": 4.118, "highest_filled_state_shares": {"Si": 0.03, "O": 0.95, "Hf": 0.01, "Y": 0.0, "P": 0.0}, "lowest_empty_state_shares": {"Si": 0.0, "O": 0.4, "Hf": 0.6, "Y": 0.0, "P": 0.0}, "threshold_shift_V": 0.087, "largest_force_left_eV_per_angstrom": 0.074, "dopants": {"P": {"effective_coordination_number": 3.96, "oxygen_bond_angstrom": 1.54, "share_of_its_oxygens_on_Si": 0.09, "share_of_its_oxygens_on_Hf": 0.65}, "Y": {"effective_coordination_number": 4.72, "oxygen_bond_angstrom": 2.246, "share_of_its_oxygens_on_Si": 0.0, "share_of_its_oxygens_on_Hf": 0.5}}, "strongest_Bragg_peak_of_the_outermost": {"Hf": 1.0, "Si": 0.58}, "fewest_bonds_to_cut_to_part_the_films": 4, "Si_O_Si_bridges": 46, "oxygens_on_one_Si": 4, "O_O_bonds": 0}, "structure_from_the_learned_potentials": {"cell_angstrom": [10.5, 10.5, 30.0], "elements": "Si O O Si O O Si O O O O O O O O O O O Si Si O Si O O O O Si Si O O Si O O Si Si O Si O Si Si O O O O Si Si O O O O O O O Si Si O O O Si Si Si O O Si O O O Si O O O Si O O O O Hf O O O O Hf O O O O Hf O O O O O O Hf O Hf O O Hf O O O O Hf Hf Hf Hf Hf O Hf Hf Hf Hf O Hf Hf Hf O Hf O O O O Hf O Hf O O O O O O O O O O Hf O O Hf O Hf O O Y O P O O O O O O P O Y O O O O P O P O O P O O P O", "tags": "00100110100011011001000010011011101100100111100001101101110010010111010111121121111211222212122221221222112121112122112211122111221212221122211211111111111111111111111111", "positions_angstrom": [[9.808, 4.388, 6.028], [6.827, 3.411, 7.822], [9.487, 5.519, 14.25], [0.954, 9.727, 6.476], [6.502, 7.398, 5.48], [4.61, 6.758, 10.13], [2.978, 4.478, 9.16], [2.878, 5.903, 8.384], [8.534, 7.487, 9.842], [0.759, 0.532, 5.49], [5.803, 4.938, 6.032], [9.678, 7.114, 7.483], [6.486, 5.643, 12.69], [4.617, 0.808, 11.551], [9.866, 4.404, 7.643], [2.962, 8.378, 9.034], [10.04, 1.138, 12.006], [4.779, 7.23, 7.317], [6.358, 0.833, 6.464], [8.861, 0.342, 11.204], [8.28, 4.0, 5.634], [10.03, 7.358, 5.92], [0.396, 3.266, 5.535], [7.738, 0.859, 7.362], [6.33, 4.548, 10.183], [0.888, 8.255, 5.794], [6.811, 3.658, 6.225], [9.626, 7.996, 10.942], [2.488, 9.788, 11.166], [4.859, 0.7, 7.18], [0.063, 4.055, 9.005], [2.344, 7.175, 11.335], [6.035, 2.989, 12.229], [3.263, 0.778, 7.614], [5.838, 3.447, 9.093], [3.145, 4.709, 10.756], [3.914, 7.117, 8.66], [10.159, 9.804, 7.498], [6.011, 1.619, 11.347], [6.037, 6.415, 6.675], [4.265, 3.652, 8.641], [0.396, 3.65, 12.224], [6.021, 1.992, 9.77], [1.616, 3.685, 8.84], [3.606, 6.159, 11.359], [0.844, 1.93, 6.34], [7.196, 6.24, 7.833], [6.655, 10.052, 5.482], [10.175, 5.834, 5.354], [2.138, 1.781, 11.549], [10.332, 5.257, 10.145], [2.39, 1.992, 6.903], [0.469, 8.402, 10.147], [3.148, 0.721, 10.844], [7.415, 8.677, 5.877], [9.006, 9.298, 11.653], [9.759, 2.983, 9.945], [3.21, 0.938, 9.233], [9.21, 0.554, 8.009], [8.287, 7.394, 8.252], [0.796, 2.094, 12.376], [6.299, 2.237, 5.619], [8.869, 8.301, 5.232], [2.066, 8.439, 10.397], [10.222, 1.77, 7.54], [8.355, 4.173, 11.866], [7.374, 0.8, 11.664], [6.752, 4.396, 11.761], [7.6, 8.695, 7.519], [9.029, 0.39, 9.596], [2.43, 9.941, 7.144], [9.766, 4.097, 11.178], [6.382, 2.416, 20.496], [3.971, 6.025, 12.9], [6.563, 7.357, 19.901], [6.262, 8.978, 24.756], [8.025, 6.095, 20.565], [4.777, 1.098, 16.114], [2.763, 8.981, 24.758], [9.796, 0.316, 21.103], [7.937, 9.655, 19.539], [9.95, 9.355, 19.569], [2.925, 2.305, 19.59], [4.508, 6.576, 22.754], [9.916, 3.8, 17.291], [6.322, 4.712, 15.329], [4.506, 2.578, 24.33], [9.76, 6.54, 24.715], [1.01, 9.3, 22.945], [2.76, 3.726, 24.768], [6.213, 5.231, 21.153], [6.258, 1.285, 24.701], [2.712, 7.651, 17.794], [2.76, 10.415, 23.225], [1.002, 1.33, 22.745], [6.262, 10.416, 23.228], [4.506, 1.325, 22.744], [5.22, 2.471, 17.976], [9.761, 10.42, 23.231], [9.762, 8.983, 24.763], [9.442, 7.51, 20.194], [4.511, 9.298, 22.939], [8.01, 1.329, 22.749], [4.512, 7.832, 24.335], [2.748, 9.424, 19.34], [7.849, 1.075, 20.503], [1.008, 2.578, 24.335], [1.18, 1.624, 20.57], [6.255, 3.727, 24.758], [0.873, 6.39, 20.605], [5.987, 9.171, 19.228], [3.315, 1.471, 17.58], [8.013, 7.832, 24.335], [8.578, 4.75, 19.096], [6.258, 5.166, 23.234], [2.759, 5.167, 23.24], [4.653, 6.377, 20.536], [4.422, 0.203, 19.082], [1.011, 7.834, 24.34], [9.758, 1.287, 24.706], [8.808, 1.369, 18.768], [2.775, 0.22, 21.132], [4.231, 8.322, 20.197], [9.76, 5.17, 23.241], [8.013, 6.578, 22.753], [5.382, 6.05, 14.331], [1.045, 0.25, 19.243], [6.106, 10.454, 21.041], [8.011, 4.052, 22.948], [8.014, 9.301, 22.943], [2.761, 5.633, 21.029], [2.76, 6.539, 24.711], [10.041, 9.406, 17.534], [2.756, 1.285, 24.696], [1.009, 4.053, 22.953], [6.263, 6.536, 24.706], [8.648, 0.459, 17.048], [1.254, 8.29, 20.054], [4.506, 4.049, 22.943], [8.008, 2.58, 24.335], [9.758, 3.729, 24.767], [4.644, 1.534, 20.612], [0.038, 3.113, 19.726], [1.006, 6.581, 22.757], [1.259, 8.656, 16.304], [6.562, 0.275, 17.717], [9.874, 6.906, 13.798], [1.844, 2.032, 16.318], [7.897, 9.401, 15.888], [5.166, 8.192, 17.597], [2.633, 10.127, 17.412], [0.545, 5.381, 18.882], [1.092, 2.068, 13.986], [7.741, 7.987, 15.378], [4.087, 6.52, 16.03], [8.304, 4.651, 15.935], [8.188, 6.893, 16.334], [7.261, 2.075, 16.337], [9.819, 5.268, 21.253], [6.345, 7.763, 14.806], [5.968, 1.544, 16.989], [0.59, 7.459, 14.511], [0.936, 1.296, 15.309], [8.683, 7.921, 14.085], [9.971, 1.354, 15.776], [4.126, 7.052, 17.452], [4.402, 5.983, 18.535], [1.341, 10.363, 15.041], [10.022, 4.218, 18.74], [9.942, 6.97, 12.226]]}, "structure_after_r2SCAN": {"cell_angstrom": [10.5, 10.5, 30.0], "elements": "Si O O Si O O Si O O O O O O O O O O O Si Si O Si O O O O Si Si O O Si O O Si Si O Si O Si Si O O O O Si Si O O O O O O O Si Si O O O Si Si Si O O Si O O O Si O O O Si O O O O Hf O O O O Hf O O O O Hf O O O O O O Hf O Hf O O Hf O O O O Hf Hf Hf Hf Hf O Hf Hf Hf Hf O Hf Hf Hf O Hf O O O O Hf O Hf O O O O O O O O O O Hf O O Hf O Hf O O Y O P O O O O O O P O Y O O O O P O P O O P O O P O", "tags": "00100110100011011001000010011011101100100111100001101101110010010111010111121121111211222212122221221222112121112122112211122111221212221122211211111111111111111111111111", "positions_angstrom": [[9.808, 4.388, 6.028], [6.827, 3.411, 7.822], [9.348, 5.489, 14.242], [0.954, 9.727, 6.476], [6.502, 7.398, 5.48], [4.588, 6.748, 10.133], [2.968, 4.47, 9.139], [2.878, 5.903, 8.384], [8.515, 7.488, 9.842], [0.759, 0.532, 5.49], [5.803, 4.938, 6.032], [9.678, 7.114, 7.483], [6.492, 5.682, 12.601], [4.582, 0.847, 11.569], [9.866, 4.404, 7.643], [2.947, 8.37, 9.042], [10.018, 1.151, 11.99], [4.779, 7.23, 7.317], [6.358, 0.833, 6.464], [8.838, 0.344, 11.202], [8.28, 4.0, 5.634], [10.03, 7.358, 5.92], [0.396, 3.266, 5.535], [7.738, 0.859, 7.362], [6.318, 4.555, 10.148], [0.888, 8.255, 5.794], [6.811, 3.658, 6.225], [9.592, 8.0, 10.95], [2.485, 9.796, 11.168], [4.859, 0.7, 7.18], [0.075, 4.055, 8.992], [2.327, 7.182, 11.346], [6.036, 3.013, 12.214], [3.263, 0.778, 7.614], [5.832, 3.439, 9.08], [3.1, 4.699, 10.735], [3.914, 7.117, 8.66], [10.159, 9.804, 7.498], [5.992, 1.632, 11.349], [6.037, 6.415, 6.675], [4.265, 3.652, 8.641], [0.369, 3.668, 12.219], [6.008, 1.992, 9.772], [1.617, 3.674, 8.801], [3.567, 6.141, 11.339], [0.844, 1.93, 6.34], [7.196, 6.24, 7.833], [6.655, 10.052, 5.482], [10.175, 5.834, 5.354], [2.086, 1.823, 11.379], [10.354, 5.265, 10.123], [2.39, 1.992, 6.903], [0.448, 8.41, 10.179], [3.138, 0.726, 10.819], [7.415, 8.677, 5.877], [8.98, 9.302, 11.668], [9.775, 2.985, 9.936], [3.243, 0.916, 9.221], [9.21, 0.554, 8.009], [8.287, 7.394, 8.252], [0.79, 2.114, 12.274], [6.299, 2.237, 5.619], [8.869, 8.301, 5.232], [2.051, 8.444, 10.404], [10.222, 1.77, 7.54], [8.347, 4.179, 11.82], [7.351, 0.804, 11.664], [6.752, 4.408, 11.711], [7.6, 8.695, 7.519], [9.015, 0.383, 9.596], [2.43, 9.941, 7.144], [9.763, 4.118, 11.149], [6.618, 2.323, 20.242], [3.932, 5.957, 12.87], [6.728, 7.271, 19.565], [6.451, 8.894, 24.432], [8.215, 6.021, 20.209], [4.992, 1.178, 15.981], [2.953, 8.896, 24.434], [10.0, 0.202, 20.801], [8.123, 9.54, 19.236], [10.137, 9.275, 19.226], [3.064, 2.237, 19.328], [4.698, 6.491, 22.43], [10.128, 3.674, 16.974], [6.264, 4.691, 15.29], [4.696, 2.493, 24.006], [9.949, 6.455, 24.391], [1.199, 9.215, 22.621], [2.949, 3.641, 24.444], [6.408, 5.154, 20.828], [6.447, 1.2, 24.377], [2.768, 7.539, 17.724], [2.95, 10.33, 22.901], [1.192, 1.245, 22.421], [6.451, 10.331, 22.904], [4.695, 1.24, 22.42], [5.3, 2.492, 17.924], [9.951, 10.335, 22.907], [9.951, 8.898, 24.439], [9.628, 7.396, 19.775], [4.7, 9.213, 22.615], [8.2, 1.244, 22.425], [4.701, 7.747, 24.011], [2.922, 9.315, 19.077], [8.043, 0.96, 20.206], [1.197, 2.493, 24.011], [1.343, 1.518, 20.265], [6.444, 3.642, 24.434], [1.06, 6.322, 20.271], [6.152, 9.1, 18.949], [3.426, 1.362, 17.348], [8.202, 7.747, 24.011], [8.778, 4.688, 18.7], [6.448, 5.081, 22.91], [2.948, 5.082, 22.916], [4.841, 6.297, 20.234], [4.552, 0.125, 18.805], [1.2, 7.749, 24.016], [9.948, 1.202, 24.382], [9.141, 1.208, 18.531], [2.951, 0.149, 20.832], [4.426, 8.243, 19.961], [9.95, 5.085, 22.917], [8.203, 6.493, 22.429], [5.388, 6.015, 14.231], [1.263, 0.167, 18.908], [6.278, 10.374, 20.718], [8.2, 3.967, 22.624], [8.204, 9.216, 22.618], [2.945, 5.553, 20.711], [2.95, 6.454, 24.387], [10.219, 9.334, 17.194], [2.945, 1.2, 24.372], [1.199, 3.968, 22.629], [6.453, 6.451, 24.382], [8.788, 0.388, 16.821], [1.401, 8.266, 19.885], [4.695, 3.964, 22.619], [8.198, 2.495, 24.011], [9.947, 3.644, 24.443], [4.839, 1.495, 20.282], [0.223, 3.057, 19.433], [1.196, 6.496, 22.433], [1.478, 8.526, 16.009], [6.741, 0.408, 17.669], [9.849, 6.829, 13.778], [1.893, 1.877, 16.163], [7.762, 9.336, 15.936], [5.19, 8.172, 17.354], [2.847, 9.984, 17.108], [0.754, 5.302, 18.54], [1.251, 2.024, 13.834], [7.715, 7.933, 15.371], [3.982, 6.595, 15.794], [8.235, 4.592, 15.992], [8.079, 6.842, 16.358], [7.403, 2.219, 16.299], [9.998, 5.201, 20.918], [6.388, 7.715, 14.661], [6.118, 1.649, 16.925], [0.668, 7.251, 14.375], [1.012, 1.196, 15.101], [8.811, 7.963, 14.205], [10.026, 1.261, 15.485], [4.171, 7.013, 17.242], [4.564, 5.895, 18.222], [1.399, 10.267, 14.795], [10.247, 4.127, 18.404], [9.831, 6.929, 12.211]]}, "notes_on_the_results": {"note": "This is one small cell. Its step scatters from cell to cell by 0.6 to 1.2 V, depending on the layer, so only the mean of many is a prediction. A state's shares are as the DFT code divides it among the atoms, and another division would give other shares. In 26 of the 114 cells in the mean, cutting 3 bonds or fewer would part the two films. The other 88 have a mean shift of −0.44 ± 0.13 V."}, "run_times": ["melt and quench of 2 cells with the learned potential PET-MAD, 64 runs (170 atoms): 2,610 to 5,539 s each on 4 vCPUs (AMD EPYC, Intel Xeon).", "r²SCAN relaxation, 128 runs (170 atoms): 126 to 662 s each on 16 vCPUs (AMD EPYC, Intel Xeon).", "HSE06 single point, 3 runs (170 atoms): 481 to 887 s each on 16 vCPUs (AMD EPYC, Intel Xeon)."]}